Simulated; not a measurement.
{"conductor": "NiSi (MnP type)", "space_group": "Pnma", "boundary": "(101) twin boundary", "disorientation_deg": 85, "guest": "Ni in place of Si", "series": ["The resistance that guests add to the (101) twin boundary of NiSi (MnP type)", "The resistance that Ni adds to conductors' grain boundaries"], "method": "Landauer transmission at zero bias between two semi-infinite perfect crystals, from plane-wave PAW DFT in our DFT code, in r²SCAN, PBEsol and LAK (the meta-GGA of Lebeda, Aschebrock and Kümmel), all on one structure. The junction's potential comes from a slab of 212 atoms, with about 15 Å or more of each crystal, k-points that span 38 Å or more, a Gaussian smearing of 0.1 eV and no search for lower electronic states. Each crystal's potential comes from a bulk run of its own. The plane waves fade out smoothly around 480 eV in r²SCAN, 360 eV in PBEsol and 570 eV in LAK. The conductance per area, G, is averaged over the electrons' energies at 300 K, with the atoms at rest, and is summed over 600 inequivalent k-points in r²SCAN, which the program refined. With G₁ and G₂ the perfect crystals' ballistic conductances, the specific resistance is 1/G − (1/G₁ + 1/G₂)/2, a formula that takes the arriving electrons' directions to be randomised. 1 fΩ m² is 10⁻¹⁵ Ω m². Those sizes and methods are of the cell with 1.98 guests per nm². The clean boundary has the same cutoffs, in its own repeat.", "structure_found_by": "The clean boundary is flat, ordered and at 0 K. 978 trials on interatomic potentials, ranked by the learned potential PET-MAD, proposed its forms, at the crystal's own composition. r²SCAN relaxed the best in a periodic bicrystal, whose boundaries are about 13 Å apart, and this is the lowest that ended soundly, or the simplest that ties with it. It was then set between two perfect crystals at r²SCAN's lattice, which were held at the offset of that bicrystal's grains, and r²SCAN relaxed the 20 Å between them again, in a slab with about 7 Å or more of each. At 0.99 guests per nm², a learned potential proposed the guest's sites, r²SCAN relaxed 10 of them, and the lowest sound one was taken. Each denser cell starts from that site in a smaller repeat, with no new search, so it needn't be the lowest form at its coverage, and whether it would form wasn't calculated. Every cell was relaxed as a bicrystal with guests at one of its two boundaries, whose grains could part and slide, and then between perfect crystals as the clean one was. The guests are an ordered array, and not a random one. The dilute guest had no moment over 0.1 μB, so no cell has spin.", "tests": "On 15 ordered grain boundaries in 11 conductors, 25 Å of each crystal in the slab changed the resistance by at most 0.5%. Relaxing a region about 10 Å thicker around each of those boundaries changed its resistance by at most 2%. As a second code, SIESTA with TBtrans repeated 200 of our smaller ordered boundaries in PBEsol, on the same structures and by the same formula. Of those, 95 had a guest, and 183 were drawn at random. It gave no result on 2 more. Our DFT code's whole resistance differed from SIESTA's by a median 1.3%, and by at most 20%. In seven null tests, in which the guest was the host's own atom in a shaken supercell, the resistance came within 1.5% of the clean boundary's, and our margin for a real change is twice that. Without the refined run, what the guests add in the main method moved by a median 0.2% of the clean boundary's resistance, and by at most 3%, in 51 cells of 19 cases. A null test at copper's coherent twin was then 3.6% off, so without that run the margin is 7% at a boundary that reflects under a tenth.", "lab_check": "We found no usable measurement of what a known amount of an impurity adds to a boundary's resistance. On elemental metals' clean boundaries this method missed its lab check, as in earlier studies, since real polycrystals resisted up to several times as much.", "doubts": ["Some of these results are doubtful; see the notes after them."], "the_dilute_site": {"about": "In r²SCAN, PBEsol and RPBE, on r²SCAN's structures, scaled to each method's lattice, at a fixed length and at 0 K. A negative energy favours the boundary over the guest's lowest such site in the bulk. In 20 tests, twice the area moved such an energy by about 0.04 eV on average (3 to 6% of the mean size), and by 0.2 eV at most. The lab check above isn't of these energies.", "sort": "in place of Si", "distance_from_the_boundary's_plane_A": 0.39, "segregation_energy_eV": {"r²SCAN": -0.28, "PBEsol": -0.11, "RPBE": -0.26}}, "by_coverage": [{"guests_per_nm2": 0.99, "guests'_spacing_along_their_rows_and_between_those_A": [10.1, 10.0], "doubts": ["Some of these results are doubtful; see the notes after them."], "results": {"r²SCAN": {"specific_resistance_fOhm_m2": 2.35, "conductance_per_fOhm_m2": 0.253, "perfect_crystal's_ballistic_conductance_per_fOhm_m2": 0.623, "percent_of_channels_reflected": 59.4, "program's_estimate_of_the_k_sum's_error_in_the_conductance_percent": 0.7}, "PBEsol": {"specific_resistance_fOhm_m2": 2.24, "conductance_per_fOhm_m2": 0.2614, "perfect_crystal's_ballistic_conductance_per_fOhm_m2": 0.632, "percent_of_channels_reflected": 58.6, "program's_estimate_of_the_k_sum's_error_in_the_conductance_percent": 0.7}, "LAK": {"specific_resistance_fOhm_m2": 2.45, "conductance_per_fOhm_m2": 0.2459, "perfect_crystal's_ballistic_conductance_per_fOhm_m2": 0.618, "percent_of_channels_reflected": 60.2, "program's_estimate_of_the_k_sum's_error_in_the_conductance_percent": 0.8}}, "clean_boundary's_specific_resistance_fOhm_m2": {"r²SCAN": 1.67, "PBEsol": 1.61, "LAK": 1.75}, "added_resistance_fOhm_m2": {"r²SCAN": 0.67, "PBEsol": 0.64, "LAK": 0.7}, "added_as_percent_of_the_clean": {"r²SCAN": 40, "PBEsol": 40, "LAK": 40}, "agreement": "All 3 methods with a value have it raise the resistance, by 40%.", "in_r²SCAN": {"guest's_neighbours_within_1.25_times_its_shortest_bonds_A": {"Si": [2.32, 2.32, 2.35], "Ni": [2.34, 2.34, 2.59, 2.59, 2.61, 2.71]}, "widening_over_the_clean_boundary_A": 0.0, "grains'_slide_from_the_start_A": 0.01, "largest_change_in_a_distance_under_3.5_A_from_the_start_A": 0.01, "guest's_Bader_charge_e": -0.17}, "notes_on_the_results": {"doubts": ["In r²SCAN and PBEsol and LAK this cell or the clean one lacks the second, refined self-consistent run, so their difference is less sure."]}}, {"guests_per_nm2": 1.98, "guests'_spacing_along_their_rows_and_between_those_A": [6.7, 7.6], "doubts": ["Some of these results are doubtful; see the notes after them."], "results": {"r²SCAN": {"specific_resistance_fOhm_m2": 2.76, "conductance_per_fOhm_m2": 0.229, "perfect_crystal's_ballistic_conductance_per_fOhm_m2": 0.624, "percent_of_channels_reflected": 63.3, "program's_estimate_of_the_k_sum's_error_in_the_conductance_percent": 0.7}, "PBEsol": {"specific_resistance_fOhm_m2": 2.65, "conductance_per_fOhm_m2": 0.2362, "perfect_crystal's_ballistic_conductance_per_fOhm_m2": 0.632, "percent_of_channels_reflected": 62.6, "program's_estimate_of_the_k_sum's_error_in_the_conductance_percent": 0.8}, "LAK": {"specific_resistance_fOhm_m2": 2.86, "conductance_per_fOhm_m2": 0.2236, "perfect_crystal's_ballistic_conductance_per_fOhm_m2": 0.619, "percent_of_channels_reflected": 63.9, "program's_estimate_of_the_k_sum's_error_in_the_conductance_percent": 0.8}}, "clean_boundary's_specific_resistance_fOhm_m2": {"r²SCAN": 1.67, "PBEsol": 1.61, "LAK": 1.75}, "added_resistance_fOhm_m2": {"r²SCAN": 1.09, "PBEsol": 1.04, "LAK": 1.1}, "added_as_percent_of_the_clean": {"r²SCAN": 65, "PBEsol": 65, "LAK": 63}, "agreement": "All 3 methods with a value have it raise the resistance, by 63% to 65%.", "in_r²SCAN": {"guest's_neighbours_within_1.25_times_its_shortest_bonds_A": {"Ni": [2.28, 2.28, 2.53, 2.53, 2.64, 2.7], "Si": [2.29, 2.29, 2.37]}, "widening_over_the_clean_boundary_A": 0.02, "grains'_slide_from_the_start_A": 0.07, "largest_change_in_a_distance_under_3.5_A_from_the_start_A": 0.25, "guest's_Bader_charge_e": -0.21}, "notes_on_the_results": {"doubts": ["In r²SCAN and PBEsol and LAK this cell or the clean one lacks the second, refined self-consistent run, so their difference is less sure."]}}], "the_boundary": {"about": "In r²SCAN, for the clean boundary in the periodic bicrystal. A bond joins unlike atoms within 2.94 Å. An atom is disturbed if its neighbours lie, as a root mean square, over a tenth of the shortest bond from their places in either grain.", "lattice_constants_A": [5.111, 3.345, 5.569], "energy_J_m2": 0.573, "excess_volume_A3_per_A2": 0.15, "repeat's_area_A2": 50.6, "the_boundary's_plane_is": "a glide plane", "disturbed_atoms_per_nm2": 39.6, "net_bonds_missing_per_nm2": 7.9, "shortest_distances_A": {"bicrystal": {"Ni–Ni": 2.54, "Ni–Si": 2.23, "Si–Si": 2.62}, "bulk": {"Ni–Ni": 2.64, "Ni–Si": 2.26, "Si–Si": 2.65}}}, "structure_at_1.98_guests_per_nm2": {"guest's_place_among_the_atoms_between_counted_from_0": 45, "repeat_in_the_plane_A": [[6.6893, 0.0, 0.0], [0.0, 7.5588, 0.0]], "lower_crystal": {"fills_the_heights_below_A": 3.569, "vectors_A": [[3.3447, 0.0, 0.0], [0.0, 7.5588, 0.0], [0.0, -3.4559, 3.7655]], "atoms_A": [["Ni", 5.853, 4.365, 5.519], ["Ni", 7.526, 0.639, 5.461], ["Ni", 7.526, -0.588, 7.804], ["Ni", 5.853, 3.138, 7.862], ["Si", 5.853, 1.289, 3.883], ["Si", 7.526, 2.849, 6.302], ["Si", 7.526, 2.488, 9.44], ["Si", 5.853, 0.929, 7.021]]}, "atoms_between_A": [["Si", 5.854, 1.287, 3.885], ["Si", 2.508, 1.287, 3.885], ["Ni", 0.836, 2.866, 4.041], ["Ni", 4.181, 2.866, 4.041], ["Ni", 5.855, 6.592, 4.099], ["Ni", 2.507, 6.592, 4.099], ["Ni", 0.836, 0.637, 5.469], ["Ni", 4.181, 0.637, 5.46], ["Ni", 5.854, 4.364, 5.518], ["Ni", 2.508, 4.364, 5.518], ["Si", 0.836, 5.945, 5.682], ["Si", 4.181, 5.943, 5.677], ["Si", 0.836, 2.851, 6.31], ["Si", 4.181, 2.846, 6.303], ["Si", 5.851, 0.926, 7.033], ["Si", 2.511, 0.926, 7.033], ["Si", 5.852, 5.392, 7.652], ["Si", 2.51, 5.391, 7.651], ["Ni", 4.181, 6.968, 7.799], ["Ni", 0.837, 6.974, 7.817], ["Ni", 5.844, 3.133, 7.857], ["Ni", 2.518, 3.133, 7.857], ["Ni", 0.837, 4.787, 9.188], ["Ni", 4.181, 4.746, 9.193], ["Ni", 5.843, 0.923, 9.282], ["Ni", 2.519, 0.923, 9.282], ["Si", 0.836, 2.475, 9.414], ["Si", 4.181, 2.499, 9.504], ["Si", 4.181, 6.949, 10.065], ["Si", 0.837, 6.985, 10.121], ["Si", 5.846, 5.073, 10.803], ["Si", 2.517, 5.074, 10.803], ["Ni", 0.837, 3.509, 11.362], ["Si", 5.841, 1.963, 11.502], ["Si", 2.522, 1.963, 11.502], ["Ni", 4.181, 3.582, 11.531], ["Ni", 2.565, 7.235, 11.597], ["Ni", 5.798, 7.235, 11.597], ["Ni", 2.059, 4.931, 12.99], ["Ni", 6.304, 4.931, 12.99], ["Si", 0.837, 6.896, 13.03], ["Si", 4.182, 2.522, 13.542], ["Si", 0.837, 3.025, 13.574], ["Ni", 6.094, 1.175, 13.677], ["Ni", 2.269, 1.175, 13.677], ["Ni", 4.182, 4.873, 13.834], ["Ni", 5.796, 3.37, 15.081], ["Ni", 2.567, 3.37, 15.081], ["Ni", 4.182, 7.239, 15.127], ["Si", 2.508, 5.686, 15.164], ["Si", 5.856, 5.686, 15.164], ["Ni", 0.837, 7.275, 15.245], ["Si", 2.527, 1.194, 15.916], ["Si", 5.836, 1.193, 15.916], ["Si", 0.837, 3.123, 16.574], ["Si", 4.182, 3.097, 16.651], ["Si", 4.182, 6.207, 17.176], ["Si", 0.837, 6.201, 17.215], ["Ni", 2.499, 4.635, 17.382], ["Ni", 5.864, 4.635, 17.382], ["Ni", 0.838, 0.929, 17.493], ["Ni", 4.182, 0.896, 17.5], ["Ni", 2.516, 6.85, 18.81], ["Ni", 5.848, 6.85, 18.81], ["Ni", 0.837, 3.125, 18.871], ["Ni", 4.182, 3.138, 18.901], ["Si", 2.512, 1.549, 19.039], ["Si", 5.852, 1.549, 19.038], ["Si", 2.507, 4.648, 19.641], ["Si", 5.857, 4.648, 19.641], ["Si", 0.837, 6.568, 20.367], ["Si", 4.182, 6.564, 20.368], ["Si", 0.837, 2.1, 21.005], ["Si", 4.182, 2.098, 21.012], ["Ni", 5.855, 0.518, 21.162], ["Ni", 2.509, 0.518, 21.162], ["Ni", 0.837, 4.353, 21.207], ["Ni", 4.182, 4.353, 21.214], ["Ni", 5.856, 2.748, 22.582], ["Ni", 2.508, 2.748, 22.582], ["Ni", 0.838, 6.578, 22.637], ["Ni", 4.182, 6.576, 22.633], ["Si", 5.856, 5.0, 22.795], ["Si", 2.508, 5.0, 22.795]], "upper_crystal": {"fills_the_heights_above_A": 23.111, "vectors_A": [[-3.3447, 0.0, 0.0], [0.0, -7.5588, 0.0], [0.0, 3.4559, 3.7655]], "atoms_A": [["Ni", 0.838, 3.124, 18.876], ["Ni", -0.835, 6.85, 18.818], ["Ni", -0.835, 8.076, 21.161], ["Ni", 0.838, 4.35, 21.219], ["Si", 0.838, 6.199, 17.24], ["Si", -0.835, 4.64, 19.659], ["Si", -0.835, 5.001, 22.797], ["Si", 0.838, 6.56, 20.378]]}}, "notes_on_the_results": {"doubts": ["Few or none of the search's random starts led straight to this form, so a lower one may well exist."]}, "run_times": ["r²SCAN relaxation between two leads, in our DFT code (148 atoms): 13 s on one H200.", "r²SCAN relaxation of a bicrystal and its third vector, in our DFT code, 4 runs (112 to 224 atoms): 32 to 165 s each on 32 vCPUs (AMD EPYC, AMD EPYC 9755, Intel Xeon).", "r²SCAN relaxation between two leads, in our DFT code, 2 runs (148 to 296 atoms): 287 to 907 s each on 32 vCPUs (AMD EPYC 9755).", "r²SCAN transmission in our DFT code (424 atoms): 714 s on one H100.", "PBEsol transmission in our DFT code (424 atoms): 501 s on one H100.", "LAK transmission in our DFT code (424 atoms): 1,011 s on one H100.", "r²SCAN transmission in our DFT code, 2 runs (212 atoms): 3,014 to 4,083 s each on 32 vCPUs (Intel Xeon).", "PBEsol transmission in our DFT code, 2 runs (212 atoms): 2,111 to 3,132 s each on 32 vCPUs (AMD EPYC, AMD EPYC 9755).", "LAK transmission in our DFT code, 2 runs (212 atoms): 4,368 to 7,164 s each on 32 vCPUs (AMD EPYC 9755, Intel Xeon)."]}